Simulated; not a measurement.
{"formula": "YMo2SbO9", "space_group": "C2/c", "property": "point defect", "of": {"defect": "Mo vacancy", "site_is_one_of": [["Mo", "8f", 0.1533, 0.1067, 0.0267], ["Mo", "8f", 0.2464, 0.1879, 0.6957]]}, "method": {"name": "r²SCAN supercell at one k-point, searched from several starting structures in PBEsol, corrected for its size, and set against HSE06's band edges", "program": "VASP 6.6.1, with our DFT code for the band edges and the permittivity, and pydefect 0.10.1 for the correction"}, "notes": ["Charges from +2 to −6 were calculated, in a supercell of 52 atoms whose images lie 9.6 Å apart. There, at one mean-value k-point, away from Γ, VASP relaxed 50 defect structures with PBEsol, and then, with r²SCAN, the best at each charge that the defect held. A relaxation stops, often at its first step in the second functional, once it is predicted to gain under 4 meV more in the first or 8 meV in the second, and that gain is counted. One that runs out of steps may have up to 50 meV left. The size correction (after Kumagai and Oba) uses a static permittivity of 9.2 to 13.6 by axis.", "Each charge's spin was chosen at a k-point that splits degenerate levels, and in PBEsol unless another came close there, so a higher one may be the true one. Only the nearest neighbours are listed, so longer bonds may be left out.", "The remaining notes are on the crystal's structure and ground state.", "In a wide-gap oxide of Ti, V, Nb, Ta, Mo or W, the gap in r²SCAN is typically 0 to 15% below the measured edge of absorption, by our tests."], "caution": "Some of these results are doubtful; see the notes after them.", "structure": {"cell": {"a": 12.914, "b": 14.119, "c": 10.712, "beta": 123.86}, "sites": [["Y", "4e", 0, 0.1258, 0.25], ["Y", "4e", 0, 0.6714, 0.25], ["Mo", "8f", 0.1533, 0.1067, 0.0267], ["Mo", "8f", 0.2464, 0.1879, 0.6957], ["Sb", "8f", 0.135, 0.4822, 0.5343], ["O", "8f", 0.0182, 0.4416, 0.6011], ["O", "8f", 0.0806, 0.0147, 0.899], ["O", "8f", 0.0831, 0.2141, 0.9341], ["O", "8f", 0.1176, 0.263, 0.2729], ["O", "8f", 0.1343, 0.0883, 0.176], ["O", "8f", 0.1402, 0.1648, 0.5046], ["O", "8f", 0.1791, 0.269, 0.7549], ["O", "8f", 0.1876, 0.4085, 0.9231], ["O", "8f", 0.2133, 0.4232, 0.2013]], "relaxed_in": "r²SCAN", "starting_structure": "a calculated one from the Materials Project"}, "values": {"stable_charges": null, "transition_levels": null, "formation_energy_with_fermi_level_at_valence_band_top_eV": null, "formation_energy_with_fermi_level_in_mid_gap_eV": null}, "ground_state": {"method": "r²SCAN", "program": "our DFT code", "energy_above_hull_meV_per_atom": 0, "magnetic_order": "none"}, "notes_on_the_results": {"notes": ["The band edges are HSE06's, by our DFT code, 4.2 eV apart. Aligned by the mean electrostatic potential, HSE06's valence-band top lies 0.44 eV below r²SCAN's, and its conduction-band bottom 0.36 eV above r²SCAN's, whose gap is 3.43 eV with the supercell's settings. These values leave out spin–orbit coupling, which hardly changes the ground state's gap. Unless it is said below, a deep level stays put while those edges move, so its depth changes by that edge's shift.", "The defect's levels aren't settled, since at a charge of −6 the whole cell rearranged. Started from the same rearrangement, the perfect supercell gains nothing that matters in PBEsol, so the rearrangement is the defect's own, and reaches too far for this cell.", "The study goes on without counting those runs of the defect, so none of the numbers below is settled. That leaves no calculated state at a charge of −6, though one there may be stable. It may lie far lower, so any formation energy below may be far too high, and any charge beyond those that were calculated is a guess. As the Fermi level rises through the gap, the defect's charge goes from +2 to +1, then −1, then −2, then −3, then −4. (+2/+1) lies 0.37 eV above the valence-band top and 3.86 eV below the conduction-band bottom. (+1/−1) lies 2.03 eV above the valence-band top and 2.20 eV below the conduction-band bottom. It takes more than one electron at once (negative U), and there the charge 0 lies 0.37 eV higher. (−1/−2) lies 2.17 eV above the valence-band top and 2.06 eV below the conduction-band bottom. (−2/−3) lies 2.70 eV above the valence-band top and 1.53 eV below the conduction-band bottom. (−3/−4) lies 3.19 eV above the valence-band top and 1.04 eV below the conduction-band bottom.", "At a charge of −4, one O atom nearby moves 2.6 Å, and then has 1 O at 1.46 Å. At a charge of −3, with one unpaired electron and 95% of the atoms' spin on two O, one O atom nearby moves 2.7 Å, into the empty site, and then has 1 O at 1.36 Å. At a charge of −2, with two unpaired electrons and 94% of the atoms' spin on two O, one O atom nearby moves 1.8 Å, into the empty site, and then has 1 O at 1.22 Å, while one other O atom moves 0.9 Å away from the site. At a charge of −1, with one unpaired electron and 78% of the atoms' spin on two O and one Sb, one O atom nearby moves 3.2 Å away from the site, and then has 1 Sb at 1.84 Å, while one other O atom moves 2.2 Å, and two O have formed a bond of 1.47 Å. At a charge of +1, with one unpaired electron and 91% of the atoms' spin on two O, one O atom nearby moves 2.1 Å, into the empty site, and then has 2 O at 1.30 to 1.45 Å, while one other O atom moves 1.9 Å away from the site.", "Formation energy, not settled: 7.55 eV with the Fermi level in mid-gap (5.24 eV at the valence-band top and 0.80 eV at the conduction-band bottom), under the conditions of growth that favour the defect most, with a chemical potential, counted from the element at 0 K, of −3.41 eV for Mo, in equilibrium with solid Y₂Mo₃O₁₂ (structure by analogy), solid SbO₂ from the Materials Project and solid Mo₁₀Sb₂O₃₁ from the Materials Project. Under the conditions that favour it least, it costs 1.72 eV more.", "At a charge of −2 the defect can capture a hole from the valence-band top, which frees 2.17 eV. Its luminescence isn't settled, since its levels aren't, so these numbers are only for information. The atoms then rearrange, by 22.2 amu^½ Å in mass-weighted distance, and give 0.99 eV to phonons, so the emission peaks at 1.18 eV. Of that relaxation, 0.04 eV is the correction for the cell's size, mostly for the ions' polarisation beyond it. The motion and its forces are only those within the cell. An atom moves by 1.5 Å or more, so that distance is too long if a like site lies nearer. By the forces that set off that motion, the phonons' mean energy is 32 meV, and so the Huang–Rhys factor is 30. That makes the band 0.42 eV wide at half its height in the cold, and 0.57 eV at 300 K. The two states' parabolas cross 0.35 eV up, which is the classical barrier to capture without light. Any error in HSE06's gap passes into these energies.", "At a charge of +2, −4 and −6 at least one starting structure didn't settle, or rearranged the whole cell, and is left out. It didn't settle on every site, so a lower one may have been missed. At a charge of −4 or above, the vacancy's holes can bond the anions around it in many ways. So further starting structures brought those anions together, or moved one towards the empty site. The most promising new structures, if any, were also relaxed in r²SCAN, and count where it finds them clearly lower. A still lower one isn't ruled out.", "These further numbers aren't settled. A state at a charge of −6 isn't counted, since the whole cell rearranged. If it is counted, then by r²SCAN's own states, at +2, +1, 0, −1, −2, −3, −4 and −6, (−4/−6) lies 1.01 eV below the conduction-band bottom."], "on_the_method": {"known_error": "This sort of defect wasn't checked systematically, but donors' levels deeper than 0.1 eV were 0.4 eV from measured ones on average, and anion vacancies' 0.6 eV; formation energies were 0.5 eV off for Schottky and Frenkel pairs, nearly all in halides, and a like calculation of neutral oxygen vacancies was 0.8 eV off."}}, "run_times": {"this_property": ["Our DFT code, r²SCAN single point (52 atoms, 18 k-points): 14 s on 16 vCPUs (AMD EPYC).", "Our DFT code, HSE06 single point with band energies (52 atoms, 8 k-points, bands at 2 k-points): 4.5 min on 32 vCPUs (AMD EPYC).", "Our DFT code, r²SCAN single point with band energies (52 atoms, 3×3×3 k-mesh, bands at 4 k-points): 19 s on 16 vCPUs (AMD EPYC).", "Our DFT code, r²SCAN DFPT Γ-point phonons, permittivity and Born charges with their ground state (52 atoms, 18 k-points, further k-points of its own for the field's response): 5.3 min on 16 vCPUs (AMD EPYC).", "pydefect, finite-size charge corrections, 53 runs: 2 s each on 4 vCPUs, summing to 1.8 min.", "Its runs, timed or not, include those on the perfect crystal, and any on an element, but not those behind its hull of competing phases."]}}